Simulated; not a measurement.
{"formula": "Ti4Rh2In5", "space_group": "P2/m", "property": "Bader charges", "method": {"name": "r²SCAN, with Bader's analysis of the density", "program": "our DFT code", "known_error": "In our tests on over 100 crystals, our DFT code's and VASP's mean charges of an element differed by 0.01 e in the median, and by about 0.3 e at most, in perchlorates, where our DFT code's match a calculation with all the electrons."}, "notes": ["Sites are numbered by element in the order of the structure's list, and are given only where an element's atoms differ by 0.05 e or more.", "A Bader charge is not an oxidation state: in a salt it's usually smaller, and in an alloy it also counts how the atoms share the space.", "Our own script averages the atoms' charges, and gives any maximum of the density on a bond between two like atoms of a non-metal or metalloid to those atoms.", "Electrons between the atoms, as in an electride, count as an atom's unless the density has a maximum there."], "caution": "The crystal's structure or ground state is in some doubt; see the notes after the results.", "structure": {"cell": {"a": 7.436, "b": 3.046, "c": 9.123, "beta": 94.33}, "sites": [["Ti", "2m", 0.3041, 0, 0.1486], ["Ti", "2m", 0.2934, 0, 0.5687], ["Rh", "2n", 0.4157, 0.5, 0.3621], ["In", "1b", 0, 0.5, 0], ["In", "2n", 0.033, 0.5, 0.334], ["In", "2n", 0.3506, 0.5, 0.8643]], "relaxed_in": "r²SCAN", "starting_structure": "a calculated one, made by putting other elements into a structure from the Materials Project or the Crystallography Open Database and relaxing it with the learned potential PET-OMat"}, "values": {"mean_charges_e": {"Ti": 1.26, "Rh": -1.48, "In": -0.42}, "charges_of_unlike_sites_e": {"Ti1": 1.21, "Ti2": 1.31, "In1": -0.47, "In2": -0.4, "In3": -0.41}, "mean_basin_volumes_Å3": {"Ti": 11.7, "Rh": 20.5, "In": 23.7}}, "ground_state": {"method": "r²SCAN", "program": "our DFT code", "energy_above_hull_meV_per_atom": 27, "magnetic_order": "antiferromagnetic", "kind_of_order_is_decided_in_this_method": false}, "notes_on_the_results": {"notes": ["The remaining notes are on the crystal's structure and ground state.", "The magnetic order is undecided, since the lowest states are too close to rank with confidence. Only some starts reach its moments, and DFT often gives such a metal moments that the real one lacks, so this one's may not be real."]}, "run_times": {"this_property": ["Our DFT code, r²SCAN single point with Bader charges (22 atoms, 220 k-points, spin-polarised): 3.8 min on 16 vCPUs (AMD EPYC)."]}}